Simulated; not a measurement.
{"formula": "K3Ba2TcO6", "space_group": "C2/m", "property": "magnetic ground state among collinear orders", "method": {"name": "r²SCAN", "program": "dft", "known_error": "On insulators without a U in our tests, it told rightly whether a magnet has a net moment or is an antiferromagnet in 124 of 135, missed measured ordered moments by 0.4 μB on average, and gave an order to 9 of 22 that really have none. Its competing phases and elements may have used any of our builds. Put on one zero, their energies agreed within 0.13 meV per atom in nine of ten, but about one magnetic run in fifty ended in another state."}, "notes": ["The moments are spins alone, and a site's is that within a sphere whose radius is about 0.4 of its atom's shortest bond. That holds only a third to three quarters of a 4d or 5d ion's spin.", "A label such as O1 counts that element's sites, in the structure's order."], "caution": "Some of these results are doubtful; see the notes after them.", "values": {"magnetic_order": "antiferromagnetic", "kind_of_order_is_decided_in_this_method": true, "net_moment_μB_per_formula_unit": 0.0, "site_moments_μB": {"Tc": [1.13, -1.13], "O1": [0.08, -0.08], "O2": [0.04, -0.04]}, "list_of_orders": [{"order": "the ground state's order (spins opposed in none of the Tc–Tc pairs at 6.32 Å, none at 6.37 Å and all at 6.45 Å)", "energy_meV_per_magnetic_atom": -2.0}, {"order": "spins opposed in all of the Tc–Tc pairs at 6.32 Å, half at 6.37 Å and all at 6.45 Å", "energy_meV_per_magnetic_atom": -1.3}, {"order": "parallel spins", "energy_meV_per_magnetic_atom": 0}, {"order": "spins opposed in all of the Tc–Tc pairs at 6.32 Å, half at 6.37 Å and none at 6.45 Å", "energy_meV_per_magnetic_atom": 0.6}]}, "structure": {"cell": {"a": 6.323, "b": 11.054, "c": 6.453, "beta": 109.72}, "sites": [["K", "2a", 0, 0, 0], ["K", "4g", 0, 0.3484, 0], ["Ba", "4h", 0, 0.1672, 0.5], ["Tc", "2d", 0, 0.5, 0.5], ["O", "4i", 0.2891, 0, 0.6884], ["O", "8j", 0.1898, 0.3726, 0.6906]], "relaxed_in": "r²SCAN", "starting_structure": "a calculated one from the Alexandria database"}, "ground_state": {"method": "r²SCAN", "program": "dft", "energy_above_hull_meV_per_atom": 43}, "notes_on_the_results": {"notes": ["By their coarse meshes of k-points, the list's energies can be several meV off.", "Spins are parallel out to 6.37 Å, and opposed in all of the Tc–Tc pairs at 6.45 Å and in all at 7.35 Å. The spins form alternating (001) layers, 6.1 Å apart. With its spins parallel, the net moment is 2.00 μB per formula unit, which counts the spin outside the spheres too.", "This is the lowest state found from eight collinear starts. The list's distances and energies, per Tc, are from rougher runs with fewer k-points, on the structure relaxed from parallel spins. With the full k-points, and relaxed only where that promised a gain, this state lies 1.9 meV per Tc below parallel spins. Relaxing this order promised next to no gain, so its structure is the one to which the parallel start relaxed. The list leaves out further states, from +2.3 up.", "Without a U, the gap in r²SCAN of a compound with moments on an open d shell can be several times too narrow."]}}